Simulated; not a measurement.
{"formula": "Ni2Zn2Al", "space_group": "Imma", "property": "optical response and colour of a metal", "method": {"name": "r²SCAN", "program": "dft", "known_error": "In our tests on 21 metals, its reflectance near 633 nm missed the measured one by 4 percentage points in the median, but by 19 to 28 in copper, TiN and AuAl₂, and in an earlier test by 38 in VN."}, "notes": ["The spectrum is that of independent particles, without local fields or spin–orbit coupling. The free electrons' damping isn't calculated, but taken as 0.1 eV. The transitions between bands are smeared by 0.1 eV, and their lifetimes, which would smooth peaks and dips, are left out.", "A reflectance is a flat surface's at normal incidence, and the colour is that of its mirror reflection in daylight. They and ε are means over polarisations. The film is free-standing and has that mean ε, and the sunlight is AM1.5G. The sphere is far smaller than the wavelength, and a value for a range is a mean over photon energy.", "The lowest plasmon is taken as the first energy at which ε₁ rises through zero with an ε₂ under 2, or under 5 if that zero is sharp. The strongest peak of energy loss can lie far higher. Over 8 eV ε₁ often grazes zero, so the plasmon can be many eV wide, and another zero could have counted. Its energy hasn't been tested against measurement."], "structure": {"cell": {"a": 4.087, "b": 5.296, "c": 12.253}, "sites": [["Ni", "8h", 0, 0.0016, 0.1694], ["Zn", "4e", 0, 0.25, 0.347], ["Zn", "4e", 0, 0.25, 0.9988], ["Al", "4e", 0, 0.25, 0.6641]], "relaxed_in": "r²SCAN", "starting_structure": "a calculated one from the Alexandria database"}, "values": {"unscreened_plasma_energy_of_free_electrons_eV": 4.87, "least_unscreened_plasma_energy_over_polarisations_eV": 3.58, "polarisation_of_plasmon_and_onset": "along a", "lowest_plasmon_eV": 15.15, "interband_onset_eV": null, "reflectance_percent": {"450 nm": 38, "550 nm": 48, "633 nm": 56, "650 nm": 58}, "permittivity_at_633_nm": {"ε1": -5.2, "ε2": 11}, "interband_ε2": {"0.5 eV": 60, "0.75 eV": 27, "1 eV": 37, "1.25 eV": 24, "1.5 eV": 19, "2 eV": 11, "3 eV": 8.9, "5 eV": 8.2}, "plasmonic_quality_−ε1/ε2_at_633_nm": 0.45, "colour_CIELAB": {"L*": 75, "a*": 3, "b*": 11, "C*": 11}, "sunlight_absorbed_by_an_opaque_piece_percent": 40, "daylight_through_a_10_nm_film_percent": 39, "width_of_hyperbolic_range_eV": 0.0, "absorption_of_a_small_sphere_in_water_um2_per_um3": {"400 to 700 nm": 23, "700 to 1350 nm": 6.0}, "mean_interband_ε2_from_800_to_2500_nm": 29}, "ground_state": {"method": "r²SCAN", "program": "dft", "energy_above_hull_meV_per_atom": 62, "magnetic_order": "none"}, "notes_on_the_results": {"notes": ["The free electrons' plasma energy is 4.87 eV (6.1 along a, 4.6 along b and 3.6 along c). The plasmon is given for light polarised along a, where the crystal conducts best. That polarisation's ε₁ first rises through zero at 2.63 eV, but with an ε₂ of 7.2 that is too damped to count as a plasmon. The lowest zero that is sharp, or has little loss, is the plasmon at 15.15 eV.", "Up to 8 eV, the mean ε₂ of the transitions between bands has a local peak of 15 at 3.8 eV. For light polarised along a, the ε₂ of the transitions between bands is already over 1 at 0.3 eV, the lowest energy that is looked at, so no onset is given. A clear window, in which it stays under 1 just above the plasmon, is looked for only where the plasmon lies under 5 eV.", "At 633 nm, by axis, ε is −7.9 + 12i along a, 0.18 + 12i along b and −7.7 + 11i along c. Depending on the polarisation, it reflects 62% along a, 44% along b and 62% along c, a contrast of 18 points.", "Between 0.5 and 5 eV, a small sphere of it in water absorbs with its most prominent peak at 2.64 eV, where its cross-section for each volume is 27 μm² per μm³ and ε is 0.15 + 7.2i for the polarisation that absorbs most. By 5 eV that cross-section has risen further, to 64. The sphere's plasmon needs ε₁ near −3.5 and a small ε₂.", "From 1.95 eV to 3.05 eV, ε₁ is negative for one polarisation and positive for another, and that is the widest of several such stretches. But to count as hyperbolic it has to be larger in size than ε₂ in both, and no such range is 0.05 eV wide. Within that stretch it comes nearest at 2.57 eV, where ε is −0.67 + 7.5i along a, 2.8 + 11i along b and −2.4 + 9.4i along c."]}, "run_times": {"this_property": ["r²SCAN single point with independent-particle optics (10 atoms, 480 k-points, 240-point k-mesh for the optics, 127 bands, k·p interpolation between the k-points): 88 s on 4 vCPUs (AMD EPYC)."]}}